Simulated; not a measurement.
{"formula": "MgScAlO4", "space_group": "Imma", "property": "band gap under pressure", "method": {"name": "r²SCAN, from cells of slightly less and more volume with the shape and atoms relaxed, at 0 K", "program": "dft", "known_error": "In our tests of r²SCAN on nine mostly stiff crystals without moments, the gap's dE/d ln V was on average 1.0 eV from the measured one and its dE/dP 7 meV per GPa, though a soft crystal's error per GPa can be many times that."}, "notes": ["The remaining notes are on the crystal's structure and ground state.", "The gap in r²SCAN is typically 20 to 30% too narrow, by our tests."], "caution": "The crystal's structure or ground state is in some doubt; see the notes after the results.", "values": {"gap_slope_with_pressure_meV_per_GPa": 17.7, "gap_slope_with_log_volume_eV": -3.32, "least_direct_gap_slope_with_log_volume_eV": -3.32, "hydrostatic_bulk_modulus_GPa": 187}, "measured": ["Measured on ScAlMgO4 (rhombohedral YbFe2O4-type layered, R-3m): bulk modulus 143 GPa (300 K, high-pressure synchrotron powder XRD)."], "structure": {"cell": {"a": 5.868, "b": 5.998, "c": 8.345}, "sites": [["Mg", "4c", 0.25, 0.25, 0.25], ["Sc", "4a", 0, 0, 0], ["Al", "4e", 0, 0.25, 0.6284], ["O", "8h", 0, 0, 0.7498], ["O", "8i", 0.2498, 0.25, 1.0001]], "relaxed_in": "r²SCAN", "starting_structure": "a calculated one from the Alexandria database"}, "ground_state": {"method": "r²SCAN", "program": "dft", "energy_above_hull_meV_per_atom": 78, "band_gap_eV": 4.33, "magnetic_order": "none"}, "notes_on_the_results": {"notes": ["With 2% less and more volume (steps of 0.02 in ln V), and the shape and atoms relaxed, the pressure changes by +3.90 and −3.59 GPa, which is a bulk modulus of 187 GPa. Each 1% of volume changes a by 0.34%, b by 0.32% and c by 0.34%.", "The r²SCAN gap changes by +65 meV when squeezed and by −68 meV when stretched, so dE/d ln V is −3.32 eV and dE/dP is 17.7 meV per GPa.", "The gap stays direct, so the least direct gap has nearly the same slope.", "The remaining notes are on the crystal's structure and ground state.", "Another structure of this formula, one from the Materials Project in space group R3m, lies 24 meV per atom below the crystal."]}, "run_times": {"this_property": ["r²SCAN relaxation in a fixed cell, 6 runs (14 atoms, 300 k-points): from 6 s (2 steps) to 18 s (5 steps) on 16 vCPUs, summing to 73 s.", "r²SCAN single point with band energies, 3 runs (14 atoms, 4×4×4 k-mesh, bands at 55 k-points): 13 to 14 s each on 4 vCPUs (Intel Xeon), summing to 41 s.", "Together these used 22 vCPU-minutes."]}}